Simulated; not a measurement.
{"formula": "Ce2OsN3", "space_group": "Immm", "property": "electric field gradients and quadrupole couplings", "method": {"name": "r²SCAN", "program": "dft", "known_error": "These runs use's own PAW data, which differ from the ground state's."}, "notes": ["The gradients are for atoms at rest. Vzz is the tensor's principal value of largest size. A coupling is the size of eQVzz/h, for the isotope's tabulated quadrupole moment Q (Stone, IAEA, INDC(NDS)-0833, 2021). A site's number counts its element's sites in the structure's order.", "Spin–orbit coupling is left out, which can move the gradients at and beside Ce and Os. In our tests it moved some heavy elements' by next to nothing, and Bi's in Bi₂Se₃ by over half.", "We haven't compared a gradient at Os with measurement, so the known error doesn't cover it.", "The remaining notes are on the crystal's structure and ground state.", "r²SCAN leaves the 4f electron of trivalent Ce at the Fermi level, which can make an insulator a metal. A partly filled 4f shell has several states in r²SCAN, and a calculation can end in one that is up to 0.1 eV per atom above the lowest."], "caution": "Some of these results are doubtful; see the notes after them.", "structure": {"cell": {"a": 3.524, "b": 3.797, "c": 12.604}, "sites": [["Ce", "4i", 0, 0, 0.3511], ["Os", "2a", 0, 0, 0], ["N", "2d", 0.5, 0, 0.5], ["N", "4i", 0, 0, 0.1687]], "relaxed_in": "r²SCAN", "starting_structure": "a guess, made by putting other elements into another crystal's structure, and relaxing or resizing it with learned potentials"}, "values": {"sites": {"Ce": {"Vzz_1e21_V_per_m2": null}, "Os": {"Vzz_1e21_V_per_m2": -37.2, "asymmetry": 0.77, "Vzz_axis": "along b (towards a neighbouring N)", "isotope": "189Os", "quadrupole_coupling_size_MHz": 774, "highest_NQR_line_MHz": 424}, "N1": {"Vzz_1e21_V_per_m2": -2.57, "asymmetry": 0.61, "isotope": "14N", "quadrupole_coupling_size_MHz": 1.27, "highest_NQR_line_MHz": 1.14}, "N2": {"Vzz_1e21_V_per_m2": 0.65, "asymmetry": 0.55, "isotope": "14N", "quadrupole_coupling_size_MHz": 0.32, "highest_NQR_line_MHz": 0.285}}}, "ground_state": {"method": "r²SCAN", "program": "dft", "energy_above_hull_meV_per_atom": 0, "magnetic_order": "none"}, "notes_on_the_results": {"notes": ["In 10²¹ V/m², Vzz comes out as −8.56 (asymmetry 0.69) at Ce. That isn't given as a value, since the f shell may be partly filled, and this calculation can't be relied on for which of its orbitals are filled.", "By Löwdin's projections in the DFT code, Os's d orbitals hold 6.55 electrons, and dxy + dx²−y² − (dxz + dyz)/2 − dz² is +0.55, with z along the axis of Vzz. These counts move charge from anions to cations, so they compare only between sites with like neighbours, and to about 0.03 electron. A positive imbalance makes Vzz more positive, but uneven p orbitals, which aren't counted, often outweigh it.", "At N1 and N2, a coarser mesh of k-points may change the gradient by up to a quarter, or by 0.04 × 10²¹ V/m² where it is small."]}, "run_times": {"this_property": ["r²SCAN single point with electric field gradients (6 atoms, 4,608 k-points): 84 s on 4 vCPUs (Intel Xeon).", "r²SCAN single point with electric field gradients on a coarser k-mesh as a check (6 atoms, 2,304 k-points): 55 s on 4 vCPUs (Intel Xeon).", "r²SCAN single point (6 atoms, 1,125 k-points): 19 s on 4 vCPUs (AMD EPYC).", "Together these used 11 vCPU-minutes."]}}